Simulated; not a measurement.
{"formula": "C14H12ClNO2", "space_group": "P-1", "property": "band gap", "method": {"name": "HSE06, without phonons or spin–orbit coupling, but for the values that name the coupling", "program": "dft", "known_error": "In our tests on crystals of molecules or rare-gas atoms, HSE06's gap was 2 to 4.6 eV narrower than our G₀W₀'s and 3.8 narrower than one measured band gap, though 0.3 above one edge of absorption."}, "notes": ["Coordinates of k are in the reciprocal axes of the conventional cell."], "structure": {"cell": {"a": 5.476, "b": 7.39, "c": 14.369, "alpha": 81.04, "beta": 79.19, "gamma": 88.2}, "sites": [["C", "2i", 0.0034, 0.4555, 0.2488], ["C", "2i", 0.0551, 0.9632, 0.8474], ["C", "2i", 0.074, 0.0551, 0.7547], ["C", "2i", 0.0796, 0.5345, 0.1538], ["C", "2i", 0.1408, 0.6796, 0.5547], ["C", "2i", 0.1512, 0.4751, 0.316], ["C", "2i", 0.2536, 0.8584, 0.8751], ["C", "2i", 0.2921, 0.0417, 0.6891], ["C", "2i", 0.3026, 0.6313, 0.1242], ["C", "2i", 0.3743, 0.5727, 0.287], ["C", "2i", 0.396, 0.7186, 0.0243], ["C", "2i", 0.4494, 0.6481, 0.1922], ["C", "2i", 0.4716, 0.8447, 0.8081], ["C", "2i", 0.4902, 0.9362, 0.7148], ["H", "2i", 0.0364, 0.4845, 0.8974], ["H", "2i", 0.0795, 0.8625, 0.266], ["H", "2i", 0.0372, 0.7551, 1.0031], ["H", "2i", 0.1168, 0.0311, 0.1016], ["H", "2i", 0.1681, 0.6216, 0.7309], ["H", "2i", 0.1608, 0.7985, 0.5891], ["H", "2i", 0.1482, 0.7224, 0.4785], ["H", "2i", 0.2898, 0.5812, 0.5654], ["H", "2i", 0.3419, 0.0756, 0.3376], ["H", "2i", 0.3789, 0.2751, 0.8302], ["H", "2i", 0.3752, 0.2381, 0.1717], ["H", "2i", 0.4846, 0.5888, 0.3403], ["O", "2i", 0.0963, 0.4045, 0.4098], ["O", "2i", 0.3811, 0.2497, 0.0058], ["N", "2i", 0.2176, 0.7654, 0.9695], ["Cl", "2i", 0.3121, 0.161, 0.5734]], "relaxed_in": "r²SCAN+rVV10", "starting_structure": "a measured one from the Crystallography Open Database"}, "values": {"band_gap_eV": 4.08, "gap_type": "indirect", "valence_top_at": "Γ", "conduction_bottom_at": "zone-boundary point k = (0.5, 0.5, 0)", "least_direct_gap_eV": 4.11, "least_direct_gap_at": "zone-boundary point k = (0.5, 0.5, 0)", "band_gap_with_spin_orbit_eV": 4.07}, "ground_state": {"method": "r²SCAN+rVV10", "program": "dft", "energy_above_hull_meV_per_atom": 234, "band_gap_eV": 3.33, "magnetic_order": "none"}, "notes_on_the_results": {"notes": ["The gap with spin–orbit coupling is HSE06's, less the 0.01 eV that the coupling takes from the gap in r²SCAN on this structure.", "The remaining notes are on the crystal's structure and ground state.", "Its volume ends 8% smaller than in the measured structure from which it began. The calculation leaves out thermal and zero-point expansion."]}, "run_times": {"this_property": ["HSE06 single point with band energies (60 atoms, 12 k-points, bands at 7 k-points): 24 s on 16 vCPUs (AMD EPYC).", "r²SCAN single point, 2 runs (60 atoms): 6 s (24 k-points) and 52 s (80 k-points) on 16 vCPUs.", "r²SCAN single point with band energies, 2 runs (60 atoms, 24 k-points): 15 s (bands at 110 k-points) and 42 s (bands at 44 k-points) on 16 vCPUs.", "r²SCAN+SOC single point with band energies (60 atoms, 24 k-points, with a search for the band edges over many further k-points): 15 s on 16 vCPUs (AMD EPYC).", "Together these used 41 vCPU-minutes.", "Of these, the runs added for a study of the band edges with spin–orbit coupling (methods run: r²SCAN, r²SCAN+SOC) used 35 vCPU-minutes.", "A calculation may also rest on runs that weren't added for it."]}}